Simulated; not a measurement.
{"formula": "C11H9NO2", "space_group": "P-1", "property": "refractive index and optical absorption", "method": {"name": "r²SCAN+rVV10 by independent particles, moved to HSE06's gap, without excitons, local fields, phonons or spin–orbit coupling", "program": "dft", "known_error": "In our tests on three crystals of molecules or rare-gas atoms the refractive index was 6 to 9% too high, partly because their relaxed cells are denser than the measured ones."}, "notes": ["Local fields, which are strong in a molecule or a molecular ion, would lower the index most along its bonds, and can halve the birefringence, though they hardly changed a carbonate's.", "The onsets rest on HSE06's gap, which is too narrow in such crystals, and leave out excitons, which lower a real edge and so take back much of that error, or reverse it. In our two tests, that gap lay 0.3 and 0.4 eV above the measured edge of absorption.", "Coordinates of k are in the reciprocal axes of the conventional cell."], "caution": "The crystal's structure or ground state is in some doubt; see the notes after the results.", "values": {"refractive_index_at_long_wavelengths": 2.03, "electronic_permittivity": 4.1, "refractive_index_at_589_nm": 2.38, "refractive_index_at_589_nm_by_polarisation": {"at 28° from b": 1.55, "at 42° from a": 1.89, "at 33° from c": 3.32}, "birefringence_at_long_wavelengths": 1.05, "birefringence_at_589_nm": 1.769, "abbe_number": null, "onset_of_direct_absorption_at_1_per_μm_eV": 2.58, "onset_above_band_gap_eV": 0.12, "onset_of_direct_absorption_at_10_per_μm_eV": 2.62, "direct_absorption_at_589_nm_per_μm": 0, "efficiency_of_an_ideal_solar_cell_0.5_μm_thick_by_direct_absorption_percent": 9.7}, "structure": {"cell": {"a": 5.803, "b": 7.298, "c": 10.466, "alpha": 100.73, "beta": 97.68, "gamma": 100.92}, "sites": [["C", "2i", -0.0333, 0.1206, 0.1697], ["C", "2i", -0.0175, 0.0729, 0.293], ["C", "2i", 0.0726, 0.6414, 0.245], ["C", "2i", 0.1646, 0.2279, 0.1353], ["C", "2i", 0.1938, 0.1342, 0.383], ["C", "2i", 0.3178, 0.6962, 0.4353], ["C", "2i", 0.32, 0.7258, 0.2355], ["C", "2i", 0.3758, 0.6902, 0.5637], ["C", "2i", 0.3944, 0.7648, 0.1123], ["C", "2i", 0.3783, 0.2865, 0.2241], ["C", "2i", 0.3961, 0.2421, 0.3499], ["H", "2i", 0.1717, 1.0128, 0.6814], ["H", "2i", 0.2, 0.926, 0.8994], ["H", "2i", 0.151, 0.2672, 0.04], ["H", "2i", 0.2059, 0.0989, 0.4793], ["H", "2i", 0.2303, 0.6225, 0.6059], ["H", "2i", 0.2827, 0.6619, 0.027], ["H", "2i", 0.3723, 0.9078, 0.1027], ["H", "2i", 0.419, 0.241, 0.8859], ["H", "2i", 0.466, 0.6296, 0.8016], ["O", "2i", 0.0816, 0.6249, 0.3736], ["O", "2i", 0.1087, 0.4081, 0.8361], ["N", "2i", 0.4576, 0.7571, 0.3497]], "relaxed_in": "r²SCAN+rVV10", "starting_structure": "a measured one from the Crystallography Open Database"}, "ground_state": {"method": "r²SCAN+rVV10", "program": "dft", "energy_above_hull_meV_per_atom": 225, "magnetic_order": "none"}, "notes_on_the_results": {"notes": ["Every transition is moved up by 0.62 eV, which makes the least direct gap 2.58 eV, as in HSE06. The band gap in HSE06 is 2.46 eV, and without phonons nothing is absorbed between the two.", "The transition across r²SCAN+rVV10's least direct gap, at the zone-boundary point k = (0.5, 0, −0.5), is forbidden or nearly so: its Kane energy 2|p|²/m is under 0.01 eV. The first transition at that point whose mean Kane energy is 1 eV or more lies 0.30 eV higher. But absorption is strong just above that gap, so the transition across the least direct gap doesn't describe the edge.", "Some polarisation reaches 1 per μm at 2.58 eV, and at 3.62 eV all of them do, a spread of 1.04 eV. The first polarisation lies at 41° from c and the last at 47° from a, 74° apart.", "Up to 10 eV, the mean ε₂, smoothed by 0.1 eV, has 7 peaks, of which the lowest in energy and the most prominent are 12 at 2.9 eV, 1.1 at 3.7 eV, 2.1 at 5.0 eV and 3.3 at 6.1 eV.", "The mean index rises by 0.9682 from 656 to 486 nm, for an Abbe number of 1.4, which doesn't count, since the crystal absorbs at or near those wavelengths.", "Sunlight (AM1.5G) offers 6.7 mA/cm² above the band gap of 2.46 eV, of which a film 500 nm thick on a mirror, with no reflection at its front, absorbs 4.9 by direct transitions. With only the radiative loss of a perfect absorber with that gap, a film's efficiency would be 9.7%.", "The remaining notes are on the crystal's structure and ground state.", "Its volume ends 7% smaller than in the measured structure from which it began. The calculation leaves out thermal and zero-point expansion.", "In our tests on crystals of molecules, so narrow a gap in r²SCAN+rVV10 was typically 25 to 40% narrower than HSE06's, which may itself be too narrow."]}, "run_times": {"this_property": ["HSE06 single point with band energies (46 atoms, 24 k-points, bands at 5 k-points): 26 s on 16 vCPUs (AMD EPYC).", "r²SCAN+rVV10 single point with independent-particle optics (46 atoms, 48 k-points, 24-point k-mesh for the optics, 176 bands, k·p interpolation between the k-points): 32 s on 16 vCPUs (AMD EPYC).", "r²SCAN+rVV10 single point with independent-particle optics (46 atoms, 48 k-points, 1 k-point for the optics, 59 empty bands): 17 s on 16 vCPUs (AMD EPYC).", "Together these used 20 vCPU-minutes."]}}